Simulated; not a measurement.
{"formula": "Ba5Ga5Ge", "space_group": "P-6m2", "property": "orbital make-up of the electronic states", "method": {"name": "r²SCAN, with Löwdin's projections of the states", "program": "our DFT code", "known_error": "In our tests on 61 crystals, our DFT code and VASP agreed within 0.05 eV on a centre and 1 point on a share nine times in ten, but another choice of orbitals often changes a share by 10 to 60% of itself, and typically moves a centre by 0.1 eV, or by 0.3 for an early metal's d and 0.7 for a metal's p."}, "notes": ["Our DFT code projects the states on free atoms' orbitals, made orthogonal by Löwdin's method, and our own script averages over energy, so counts and shares are approximate.", "A shell's centre is the mean energy of the middle 80% of its filled states, over all its element's atoms, and its marks are the means around their 10% and 90% points. Its count includes its share of the bonds, so a formally empty shell has one too.", "Energies are from the Fermi level, and states are counted down to −17 eV. A shell may have gaps between its marks, so its centre is a mean and needn't be a level. Weight in a distant band can pull a mark far out, and the centre too.", "Densities of states are of both spins, and are converged to about 5%, except beside narrow peaks and in dips. Those at the Fermi level are averaged over about 0.1 eV, so beside a steep edge they take in its tail.", "The rest of the states lies in shells that aren't named, such as most elements' outer s, or in no orbital, as between the atoms. Most metals' empty p shells aren't projected on, so their neighbours' counts and shares take in part of that weight.", "The empty d shell of Ba is projected on for the shares, and not for the counts.", "The d shell of Ba is wide enough to take in part of the neighbours' states, so its weight at the Fermi level can be too high.", "These states are calculated without spin–orbit coupling, which would split Ba 5p."], "structure": {"cell": {"a": 5.998, "c": 10.683}, "sites": [["Ba", "1a", 0, 0, 0], ["Ba", "2h", "1/3", "2/3", 0.3253], ["Ba", "2i", "2/3", "1/3", 0.2029], ["Ga", "2g", 0, 0, 0.3326], ["Ga", "3k", 0.8138, 0.1862, 0.5], ["Ge", "1c", "1/3", "2/3", 0]], "relaxed_in": "r²SCAN", "starting_structure": "a calculated one from the Alexandria database"}, "values": {"filled_shells": {"Ba 5p": {"electrons_per_atom": 5.9, "centre_eV": -14.19, "lower_mark_eV": -14.9, "upper_mark_eV": -13.7}, "Ga 4s": {"electrons_per_atom": 1.2, "centre_eV": -6.01, "lower_mark_eV": -9.0, "upper_mark_eV": -2.7}, "Ga 4p": {"electrons_per_atom": 2.6, "centre_eV": -2.49, "lower_mark_eV": -8.4, "upper_mark_eV": -0.5}, "Ge 4s": {"electrons_per_atom": 1.7, "centre_eV": -7.13, "lower_mark_eV": -7.3, "upper_mark_eV": -7.0}, "Ge 4p": {"electrons_per_atom": 4.2, "centre_eV": -0.95, "lower_mark_eV": -1.6, "upper_mark_eV": -0.5}}, "states_at_the_fermi_level_per_eV_per_atom": 0.44, "mean_states_per_eV_per_atom_in_ranges_from_the_fermi_level": {"−1.5 to 0 eV": 0.71, "−0.3 to 0 eV": 0.44, "0 to 0.3 eV": 0.27, "0 to 1.5 eV": 0.55}, "shares_at_the_fermi_level_percent": {"Ga 4p": 45, "Ba 5d": 41, "Ge 4p": 7, "Ga 4s": 2, "the rest": 6}, "states_at_the_fermi_level_per_eV_per_atom_of_its_element": {"Ba 5d": 0.39, "Ga 4s": 0.019, "Ga 4p": 0.44, "Ge 4s": 0.005, "Ge 4p": 0.33}}, "ground_state": {"method": "r²SCAN", "program": "our DFT code", "energy_above_hull_meV_per_atom": 25, "magnetic_order": "none"}, "notes_on_the_results": {"notes": ["Within 1.5 eV of the Fermi level the density of states, per eV and atom and averaged over about 0.1 eV, is highest (1.03) at −1.15 eV. It stays above half of that from −1.53 to −0.43 eV, which reaches beyond those 1.5 eV. Within 1.5 eV of the Fermi level it is lowest (0.15) at +0.35 eV."]}, "run_times": {"this_property": ["Our DFT code, r²SCAN single point with density of states, 2 runs (11 atoms, 196 k-points, 1,014-point k-mesh for the density of states): 37 to 38 s each on 16 vCPUs (AMD EPYC).", "Of these, the runs added for the analysis of the shells (methods run: r²SCAN) used 10 vCPU-minutes.", "Of these, the runs added for the analysis of the Fermi level (methods run: r²SCAN) used 9.9 vCPU-minutes.", "A calculation may also rest on runs that weren't added for it."]}}